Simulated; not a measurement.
{"formula": "BaBiSe2F", "space_group": "P4/nmm", "property": "Seebeck coefficient against doping and temperature", "of": {"carriers": "electrons"}, "method": {"name": "Boltzmann equation at a constant relaxation time, on HSE06's bands with spin–orbit coupling, as our own script fitted them to its levels and r²SCAN's", "program": "The DFT code and BoltzTraP2 26.3.1", "known_error": "In our tests on 16 doped crystals with gaps under 1 eV in r²SCAN, it missed 66 measured coefficients by 20 μV/K in the median, and nine in ten by under 70. Our checks add no k-points between the lines that a note describes, so a value can occasionally be off by several times what they show, above all where many bands cross near an edge, as in a supercell."}, "notes": ["The undoped values hang on the gap, and the coefficient above all on the assumption that electrons and holes have the same relaxation time. At 300 K they hold only for a perfect crystal, since a real one's defects can outnumber so few carriers.", "Each mass is that of one parabolic band with as many electrons and the same conductivity or Seebeck coefficient. Those are of the electrons alone, and count the undoped crystal's own among them.", "While one sign of carrier conducts, the coefficient depends on how the relaxation time changes with energy, and not on its length. The second set of values has scattering in proportion to the density of states, which in doped crystals missed measurements by more, nearly always falling short, and sometimes had the wrong sign.", "The highest power factor is sought among the dopings of 10¹⁷ to 10²¹ per cm³ that give the coefficient the carriers' own sign, and leave the Fermi level within 0.5 eV of the gap.", "Doping only moves the Fermi level in the static crystal's bands, which is crude at 10²¹ per cm³. Phonon drag and polarons are left out, and whether the crystal can be so doped or so heated isn't calculated.", "The remaining notes are on the crystal's structure and ground state.", "The ground state's two gaps alone don't show whether spin–orbit coupling has inverted the bands.", "Without spin–orbit coupling, the gap in r²SCAN+rVV10 of a compound of Pb, Bi or Po can be far wider than the real one, as it is in PbTe and Bi₂Te₃.", "With spin–orbit coupling a gap in r²SCAN+rVV10 is usually too narrow, unless the bands are inverted, so it needn't be nearer the real one than the gap without."], "caution": "Some of these results are doubtful; see the notes after them.", "structure": {"origin_choice": 2, "cell": {"a": 4.263, "c": 14.737}, "sites": [["Ba", "2c", 0.25, 0.25, 0.1048], ["Bi", "2c", 0.25, 0.25, 0.6254], ["Se", "2c", 0.25, 0.25, 0.3952], ["Se", "2c", 0.25, 0.25, 0.8023], ["F", "2a", 0.75, 0.25, 0]], "relaxed_in": "r²SCAN+rVV10", "starting_structure": "a calculated one, made by putting other elements into a structure from the Materials Project or the Crystallography Open Database and relaxing it with the learned potential PET-OMat"}, "values": {"net_doping_per_cm3": [1e+18, 1e+19, 1e+20, 1e+21], "seebeck_coefficient_microvolt_per_K": {"300 K": [-460, -263, -83, null], "600 K": [-430, -326, -135, -43], "900 K": [-246, -303, -172, -65]}, "seebeck_coefficient_with_scattering_by_density_of_states_microvolt_per_K": {"300 K": [-453, -257, -85, null], "600 K": [-470, -318, -121, 3], "900 K": [-335, -314, -146, -4]}, "seebeck_coefficient_by_axis_microvolt_per_K": {"a": {"300 K": [-460, -263, -83, null], "600 K": [-430, -326, -135, -43], "900 K": [-247, -304, -172, -65]}, "c": {"300 K": [null, null, null, null], "600 K": [null, null, null, null], "900 K": [null, null, null, null]}}, "conductivity_over_relaxation_time_1e18_per_ohm_m_s": {"300 K": [0.17, 1.6, 14, null], "600 K": [0.2, 1.5, 14, 84], "900 K": [1.0, 1.8, 13, 85]}, "conductivity_over_relaxation_time_by_axis_1e18_per_ohm_m_s": {"a": {"300 K": [0.25, 2.5, 21, null], "600 K": [0.3, 2.2, 21, 130], "900 K": [1.5, 2.7, 19, 130]}, "c": {"300 K": [null, null, null, null], "600 K": [null, null, null, null], "900 K": [null, null, null, null]}}, "undoped_seebeck_coefficient_microvolt_per_K": {"300 K": -426, "600 K": -274, "900 K": -228}, "undoped_seebeck_coefficient_with_scattering_by_density_of_states_microvolt_per_K": {"300 K": -744, "600 K": -442, "900 K": -333}, "undoped_seebeck_coefficient_by_axis_microvolt_per_K": {"a": {"300 K": -427, "600 K": -275, "900 K": -229}, "c": {"300 K": null, "600 K": null, "900 K": null}}, "undoped_conductivity_over_relaxation_time_1e18_per_ohm_m_s": {"300 K": 0.00031, "600 K": 0.11, "900 K": 0.95}, "undoped_conductivity_over_relaxation_time_by_axis_1e18_per_ohm_m_s": {"a": {"300 K": 0.00046, "600 K": 0.17, "900 K": 1.4}, "c": {"300 K": null, "600 K": null, "900 K": null}}, "undoped_carriers_of_each_sign_per_cm3": {"300 K": 1300000000000000.0, "600 K": 5.7e+17, "900 K": 5.6e+18}, "fermi_level_above_the_conduction_band_bottom_eV": {"300 K": [-0.09, -0.02, 0.08, null], "600 K": [-0.2, -0.09, 0.07, 0.5], "900 K": [-0.21, -0.16, 0.04, 0.48]}, "conductivity_mass_in_electron_masses": {"300 K": [0.17, 0.17, 0.2, null], "600 K": [0.19, 0.19, 0.21, 0.33], "900 K": [0.21, 0.21, 0.22, 0.33]}, "seebeck_mass_in_electron_masses": {"300 K": [0.77, 0.75, 0.63, null], "600 K": [0.64, 0.63, 0.57, 0.72], "900 K": [0.58, 0.57, 0.54, 0.74]}, "highest_power_factor_over_relaxation_time_1e10_W_per_m_K2_s": {"300 K": 14, "600 K": 26, "900 K": 38}, "doping_at_that_power_factor_per_cm3": {"300 K": 3e+19, "600 K": 6e+19, "900 K": 1e+20}, "seebeck_coefficient_at_that_power_factor_microvolt_per_K": {"300 K": -173, "600 K": -172, "900 K": -169}, "gap_of_these_bands_eV": 0.54}, "ground_state": {"method": "r²SCAN+rVV10", "program": "dft", "energy_above_hull_meV_per_atom": 26, "magnetic_order": "none"}, "notes_on_the_results": {"notes": ["The bands are r²SCAN's, corrected by a fit to HSE06's own levels at 36 k-points. Near the edges the fit misses a point that is left out of it by about 7 meV, on average.", "The bands have a gap of 0.54 eV, against a gap of 0.41 eV in r²SCAN with spin–orbit coupling. HSE06 was made self-consistent on a thin k-mesh, which can widen a narrow gap by about 0.05 eV.", "The sums count the calculated bands' states within 1.2 eV of the band edges, with BoltzTraP2's limit on the Fermi function's argument (fd._FD_XMAX) set to 60. For the second set, our script finds the mean squared velocity at each energy in bins of 0.005 meV, on up to eight randomly shifted k-meshes.", "BoltzTraP2 interpolated the bands from 588 k-points that symmetry leaves distinct, and misses further points near the edges by about 5 meV. The crystal's lattice planes lie up to 14.7 Å apart, so each k-point near a band edge was put on a line of 16 across the zone, at right angles to those planes. As a check, the sums were repeated with lines of half as many, and with a Fourier series that is smoother from one line to the next, each time with other random shifts. That changes the given tables of Seebeck coefficients and conductivities by 5% or less, with a coefficient's size taken as at least 86 μV/K and at most 500. Any that it changes by over 5%, or doesn't give, is null, as is an axis's coefficient wherever its conductivity is. So is any mass or power factor that rests on one, or itself changes by over 10%, or whose best doping isn't settled. The values along an axis are null wherever it conducts under 2% as well as the best, since the fit's errors of a few meV can exceed the bands' own dispersion along it.", "The undoped crystal's own electrons and holes change the coefficient by 10 μV/K or more up to 10¹⁸ per cm³ at 600 K and up to 10¹⁹ at 900 K, and the second set's often at heavier doping and lower temperature too. Those values hang on the gap, and on giving electrons and holes the same relaxation time.", "A Seebeck coefficient is also null where the Fermi level would lie over 0.5 eV beyond the gap, which wasn't calculated.", "The values without an axis are for grains of all orientations side by side. It can conduct under 5% as well along c as it does at best, so the coefficient there is of little use, and a few carriers of the other sign can set it."]}, "run_times": {"this_property": ["r²SCAN single point, 2 runs (10 atoms): 9 s (32 k-points) and 13 s (144 k-points) on 4 vCPUs (AMD EPYC).", "r²SCAN single point with band energies (10 atoms, 100 k-points, bands at 78 k-points): 11 s on 16 vCPUs (AMD EPYC).", "r²SCAN single point with band energies, 5 runs (10 atoms, 100 k-points): from 10 s (bands at 10 k-points) to 14 s (bands at 17 k-points) on 4 vCPUs (AMD EPYC), summing to 62 s.", "r²SCAN+SOC single point with band energies, 7 runs (10 atoms, 64 k-points): from 7 s (bands at 6 k-points) to 37 s (bands at 74 k-points) on 16 vCPUs, summing to 2.7 min.", "r²SCAN+SOC single point with band energies (10 atoms, 64 k-points, bands at 3 k-points): 26 s on 4 vCPUs (Intel Xeon).", "Gaussian-process model of a hybrid's correction to the bands, 3 runs: 2 to 3 s each on 4 vCPUs (AMD EPYC), summing to 7 s.", "HSE06+SOC single point with band energies, 2 runs (10 atoms, 16 k-points, light settings): 82 s (bands at 12 k-points) and 1.7 min (bands at 18 k-points) on 16 vCPUs.", "r²SCAN+SOC single point with band energies, 3 runs (10 atoms, 64 k-points): from 50 s to 53 s (both of those: bands at 94 k-points) on 16 vCPUs (Intel Xeon), summing to 2.6 min.", "BoltzTraP2, band interpolation and Boltzmann transport, 3 runs (10 atoms, 8 bands): from 22 s (389 irreducible k-points) to 25 s (588 irreducible k-points) on 4 vCPUs (AMD EPYC), summing to 70 s.", "Together these used 2.5 vCPU-hours."]}}